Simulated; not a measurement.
{"formula": "CuCd2F8", "space_group": "C2/m", "property": "band gap", "method": {"name": "HSE06, without phonons or spin–orbit coupling", "program": "dft", "known_error": "In our tests on 44 magnetic insulators of 3d metals, HSE06 missed the measured gap, mostly an edge of absorption, by 0.7 eV on average, and was usually too wide."}, "notes": ["Whether the gap is direct is judged in the zone of the magnetic cell, which is twice as large as the crystal's primitive cell and folds its bands.", "HSE06 can hold up moments and open a false gap in a compound of more than divalent copper that is really a metal.", "The remaining notes are on the crystal's structure and ground state.", "r²SCAN can choose the wrong magnetic order, or give one to a crystal that really has none."], "structure": {"cell": {"a": 9.227, "b": 7.071, "c": 4.416, "beta": 109.48}, "sites": [["Cu", "2a", 0, 0, 0], ["Cd", "4i", 0.338, 0, 0.6453], ["F", "4i", 0.1175, 0, 0.7595], ["F", "4i", 0.4078, 0, 0.1945], ["F", "8j", 0.1327, 0.1804, 0.2611]], "relaxed_in": "r²SCAN", "starting_structure": "a calculated one from the Alexandria database"}, "values": {"band_gap_eV": 0.94, "gap_type": "indirect, but nearly direct", "least_direct_gap_eV": 0.97, "sizes_of_the_largest_moments_within_atomic_spheres_μB": {"Cu": 0.66, "F": 0.11}}, "ground_state": {"method": "r²SCAN", "program": "dft", "energy_above_hull_meV_per_atom": 37, "band_gap_eV": 0.3, "magnetic_order": "antiferromagnetic"}, "run_times": {"this_property": ["HSE06 single point with band energies, 2 runs (22 atoms, 30 k-points, bands at 11 k-points, spin-polarised): 57 to 72 s each on 16 vCPUs (Intel Xeon).", "PBEsol+U single point, 6 runs (22 atoms, 12 k-points, spin-polarised): 10 to 18 s each on 4 vCPUs (Intel Xeon), summing to 87 s.", "PBEsol+U search for the lowest filling of the orbitals (22 atoms, 12 k-points, spin-polarised, light settings): 27 s on 4 vCPUs (Intel Xeon).", "Together these used 42 vCPU-minutes."]}}